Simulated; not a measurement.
{"formula": "La2Pd6AuB", "space_group": "C2/m", "property": "orbital make-up of the electronic states", "method": {"name": "r²SCAN, with Löwdin's projections of the states", "program": "our DFT code", "known_error": "In our tests on 61 crystals, our DFT code and VASP agreed within 0.05 eV on a centre and 1 point on a share nine times in ten, but another choice of orbitals often changes a share by 10 to 60% of itself, and typically moves a centre by 0.1 eV, or by 0.3 for an early metal's d and 0.7 for a metal's p."}, "notes": ["Our DFT code projects the states on free atoms' orbitals, made orthogonal by Löwdin's method, and our own script averages over energy, so counts and shares are approximate.", "A shell's centre is the mean energy of the middle 80% of its filled states, over all its element's atoms, and its marks are the means around their 10% and 90% points. Its count includes its share of the bonds, so a formally empty shell has one too.", "Energies are from the Fermi level, and states are counted down to −12 eV, or −17 for La 5d and B 2p. A shell may have gaps between its marks, so its centre is a mean and needn't be a level. Weight in a distant band can pull a mark far out, and the centre too.", "Densities of states are of both spins, and are converged to about 5%, except beside narrow peaks and in dips. Those at the Fermi level are averaged over about 0.1 eV, so beside a steep edge they take in its tail.", "The rest of the states lies in shells that aren't named, such as most elements' outer s, or in no orbital, as between the atoms. Most metals' empty p shells aren't projected on, so their neighbours' counts and shares take in part of that weight.", "The d shell of La is wide enough to take in part of the neighbours' states, so its weight in the filled states and at the Fermi level can be too high.", "The f shell of La is empty in the free atom, so its count is mixed in from other states, and its weight in the filled states and at the Fermi level depends much on the projection.", "These states are calculated without spin–orbit coupling, which would split Au 5d."], "values": {"filled_shells": {"La 5d": {"electrons_per_atom": 1.9, "centre_eV": -2.83, "lower_mark_eV": -5.1, "upper_mark_eV": -0.4}, "La 4f": {"electrons_per_atom": 0.2, "centre_eV": -2.5, "lower_mark_eV": -4.5, "upper_mark_eV": -0.5}, "Pd 4d": {"electrons_per_atom": 9.2, "centre_eV": -3.13, "lower_mark_eV": -5.1, "upper_mark_eV": -1.7}, "Au 5d": {"electrons_per_atom": 9.6, "centre_eV": -4.58, "lower_mark_eV": -5.6, "upper_mark_eV": -2.4}, "B 2p": {"electrons_per_atom": 2.4, "centre_eV": -4.54, "lower_mark_eV": -6.4, "upper_mark_eV": -0.6}}, "states_at_the_fermi_level_per_eV_per_atom": 0.27, "mean_states_per_eV_per_atom_in_ranges_from_the_fermi_level": {"−1.5 to 0 eV": 0.48, "−0.3 to 0 eV": 0.37, "0 to 0.3 eV": 0.29, "0 to 1.5 eV": 0.44}, "shares_at_the_fermi_level_percent": {"La 5d": 27, "Pd 4d": 22, "B 2p": 12, "La 4f": 3, "Au 5d": 2, "the rest": 34}, "states_at_the_fermi_level_per_eV_per_atom_of_its_element": {"La 5d": 0.36, "La 4f": 0.042, "Pd 4d": 0.096, "Au 5d": 0.064, "B 2p": 0.33}}, "structure": {"cell": {"a": 9.766, "b": 5.726, "c": 7.467, "beta": 114.28}, "sites": [["La", "4i", 0.264, 0, 0.8242], ["Pd", "4i", 0.2786, 0, 0.2999], ["Pd", "8j", 0.0439, 0.243, 0.3343], ["Au", "2a", 0, 0, 0], ["B", "2d", 0, 0.5, 0.5]], "relaxed_in": "r²SCAN", "starting_structure": "a calculated one from the Alexandria database"}, "ground_state": {"method": "r²SCAN", "program": "our DFT code", "energy_above_hull_meV_per_atom": 34, "magnetic_order": "none"}, "notes_on_the_results": {"notes": ["Within 1.5 eV of the Fermi level the density of states, per eV and atom and averaged over about 0.1 eV, is highest (0.87) at −1.40 eV. Within 1.5 eV of the Fermi level it is lowest (0.17) at −0.70 eV."]}, "run_times": {"this_property": ["Our DFT code, r²SCAN single point with density of states (10 atoms, 320 k-points, 1,960-point k-mesh for the density of states): 53 s on 16 vCPUs (AMD EPYC)."]}}